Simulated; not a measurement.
{"formula": "Pb2Nb2O3(SeO3)4", "space_group": "C2/c", "property": "an insulator's quasiparticle gap, as photoemission measures it", "method": {"name": "G₀W₀, starting from the crystal as relaxed in r²SCAN", "program": "dft", "settings": {"start": "r²SCAN"}, "as_run": ["G₀W₀ from r²SCAN, by the DFT code, on the structure that r²SCAN relaxed in the DFT code, with the screening's full dependence on frequency and without spin–orbit coupling or phonons."], "by_quantity": ["band gap, least direct gap: G₀W₀ from r²SCAN"], "in_general": "One step of many-body perturbation theory corrects a starting functional's band edges for screened exchange and correlation. Excitons, phonons and spin–orbit coupling, which usually lower absorption edges, are left out. Started from r²SCAN it averaged 0.1 eV above 24 simple solids' measured gaps, and started from HSE06 0.3, scattering by 0.2. From r²SCAN, shallow filled d levels left gaps too narrow, by 1.4 eV in CuCl and 0.5 in ZnO, probably partly because our basis is incomplete. The DFT code calculates the quasiparticle levels. Our own scripts extrapolate them in plane waves and k-points, interpolate the corrections onto the crystal's denser bands, and for heavy atoms may estimate spin–orbit coupling from its effect in r²SCAN."}, "notes": ["G₀W₀ from r²SCAN, by the DFT code, on the structure that r²SCAN relaxed in the DFT code, with the screening's full dependence on frequency and without spin–orbit coupling or phonons."], "values": {"band_gap_by_G₀W₀_from_r²SCAN_in_eV": 4.62, "least_direct_gap_by_G₀W₀_from_r²SCAN_in_eV": 4.65, "excess_of_the_least_direct_gap_over_the_band_gap_by_G₀W₀_from_r²SCAN_in_eV": 0.03}, "structure": {"cell": {"a": 26.686, "b": 7.062, "c": 7.706, "beta": 94.37}, "sites": [["Pb", "8f", 0.2033, 0.1111, 0.3125], ["Nb", "8f", 0.071, 0.492, 0.2385], ["Se", "8f", 0.0797, 0.0754, 0.5147], ["Se", "8f", 0.1888, 0.3911, 0.9384], ["O", "4e", 0, 0.4974, 0.25], ["O", "8f", 0.0747, 0.2286, 0.6891], ["O", "8f", 0.0754, 0.2236, 0.3363], ["O", "8f", 0.0753, 0.4259, 0.0149], ["O", "8f", 0.1407, 0.0221, 0.5307], ["O", "8f", 0.1485, 0.4957, 0.2866], ["O", "8f", 0.217, 0.2343, 0.813], ["O", "8f", 0.2339, 0.4373, 0.4515]], "relaxed_in": "r²SCAN", "starting_structure": "a measured one from the Crystallography Open Database"}, "notes_on_the_results": {"notes": ["Band gap by G₀W₀: 4.62 eV, indirect, from a point near k = (0.47, 0.42, −0.15) to Γ. The least direct gap is 4.65 eV, at a point near k = (0.13, 0.37, −0.08). Other k-points, in another valley or along a flat band, lie so near an edge in energy that whether the gap is direct is too close to tell. Taken at face value, the valence band is 0.04 eV lower at a point near k = (0.5, 0.33, 0.33) than at a point near k = (0.47, 0.42, −0.15), and the conduction band is about as high at a point near k = (0, 0.28, 0.06) as at Γ. Here k is in the reciprocal axes of the conventional cell.", "In r²SCAN, G₀W₀'s two edge states lie 3.06 eV apart. With bare exact exchange in place of r²SCAN's exchange and correlation they would lie 12.1 eV apart, so screening takes back 7.4 eV. The quasiparticles' weights Z are 0.78 at the top and 0.78 at the bottom.", "Convergence: 9 k-points, with the screening and the empty bands cut off at 100 eV, give an unconverged 4.43 eV. Extrapolating the mesh, from 4 and 9 points, changes that by 0.00 eV. Extrapolating the basis, by runs with harder PAW files and cutoffs of up to 260 eV on a coarser mesh, and by a remainder that is fitted to higher cutoffs in small cells, changes it by +0.19 eV. The numerical error is about ±0.06 eV, mostly from the basis.", "Spin–orbit coupling narrows r²SCAN's gap by 0.03 eV, and with its effect on each edge G₀W₀ would give about 4.59 eV."], "on_the_method": {"caveats": ["The numerical error is about ±0.06 eV, mostly from the basis."], "uncertainty_of_the_calculation": {"band gap": "0.06 eV"}}}, "run_times": {"this_calculation": ["G₀W₀@r²SCAN quasiparticle energies with their ground state, 3 runs (46 atoms): from 32 s (1 k-point, 1,993 bands, 105 eV screening cutoff) to 78 s (1 k-point, 3,709 bands, 165 eV screening cutoff) on 16 vCPUs, summing to 2.5 min.", "G₀W₀@r²SCAN quasiparticle energies with their ground state, 2 runs (46 atoms): 52 s (9 k-points, 1,852 bands, 100 eV screening cutoff) and 2.4 min (1 k-point, 7,117 bands, 260 eV screening cutoff) on 60 vCPUs (AMD EPYC).", "G₀W₀@r²SCAN quasiparticle energies with their ground state (46 atoms, 1 k-point, 1,852 bands, 100 eV screening cutoff): 33 s on 4 vCPUs (AMD EPYC).", "r²SCAN single point with band energies, 2 runs (46 atoms, 15 k-points): 9 s (bands at 3 k-points) and 19 s (bands at 4 k-points) on 16 vCPUs.", "r²SCAN+SOC single point with band energies (46 atoms, 15 k-points, with a search for the band edges over many further k-points): 64 s on 16 vCPUs (Intel Xeon).", "Together these used 4.4 vCPU-hours."]}}